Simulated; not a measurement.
{"formula": "Ba2H2O", "space_group": "Ibam", "property": "Bader charges", "method": {"name": "r²SCAN+rVV10, with Bader's analysis of the density", "program": "our DFT code", "known_error": "In our tests on over 100 crystals, our DFT code's and VASP's mean charges of an element differed by 0.01 e in the median, and by about 0.3 e at most, in perchlorates, where our DFT code's match a calculation with all the electrons."}, "notes": ["A Bader charge is not an oxidation state: in a salt it's usually smaller, and in an alloy it also counts how the atoms share the space.", "Our own script averages the atoms' charges, and gives any maximum of the density on a bond between two like atoms of a non-metal or metalloid to those atoms.", "The remaining notes are on the crystal's structure and ground state.", "The gap in r²SCAN+rVV10 is typically 20 to 30% too narrow, by our tests."], "structure": {"cell": {"a": 6.868, "b": 10.405, "c": 6.62}, "sites": [["Ba", "8j", 0.1859, 0.1343, 0], ["O", "4a", 0, 0, 0.25], ["H", "8g", 0, 0.3119, 0.25]], "relaxed_in": "r²SCAN+rVV10", "starting_structure": "a calculated one from the Alexandria database"}, "values": {"mean_charges_e": {"Ba": 1.46, "O": -1.43, "H": -0.74}, "mean_basin_volumes_Å3": {"Ba": 30.3, "O": 20.1, "H": 18.7}}, "ground_state": {"method": "r²SCAN+rVV10", "program": "our DFT code", "energy_above_hull_meV_per_atom": 81, "magnetic_order": "none"}, "run_times": {"this_property": ["Our DFT code, r²SCAN+rVV10 single point with Bader charges (10 atoms, 180 k-points): 43 s on 4 vCPUs (Intel Xeon)."]}}